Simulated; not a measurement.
{"formula": "FrTl3Br8", "space_group": "P-3m1", "property": "refractive index and optical absorption", "method": {"name": "r²SCAN+rVV10 by independent particles, moved to HSE06's gap, without excitons, local fields, phonons or spin–orbit coupling", "program": "dft", "known_error": "In our tests on 54 crystals with direct gaps over 1.2 eV, it missed the refractive index measured below the gap by 3% on average, while Abbe numbers were about a quarter too high, and absorption near the edge was often only half the measured."}, "notes": ["The onsets share the error of HSE06's gap. In our tests on 150 semiconductors to which it gave 1 to 4 eV, HSE06 missed the measured gap by 0.3 eV on average, and was up to about 1 eV too narrow in ionic ones.", "The remaining notes are on the crystal's structure and ground state.", "Nearly all the compounds of Fr from which the hull is built are copies of like elements' compounds, so a missing competing phase is likelier than usual.", "The gap of a halide in r²SCAN+rVV10 is typically 25 to 35% too narrow, by our tests."], "caution": "Some of these results are doubtful; see the notes after them.", "structure": {"cell": {"a": 7.96, "c": 10.768}, "sites": [["Fr", "1a", 0, 0, 0], ["Tl", "1b", 0, 0, 0.5], ["Tl", "2d", "1/3", "2/3", 0.1901], ["Br", "2d", "1/3", "2/3", 0.9516], ["Br", "6i", 0.1583, 0.8417, 0.2793]], "relaxed_in": "r²SCAN+rVV10", "starting_structure": "a guess, made by putting other elements into another crystal's structure, with its cell estimated from like compounds, by learned potentials and a fit to DFT's volumes"}, "values": {"refractive_index_at_long_wavelengths": 1.86, "electronic_permittivity": 3.45, "refractive_index_at_589_nm": 2.04, "refractive_index_at_589_nm_by_polarisation": {"across c": 2.0, "along c": 2.1}, "birefringence_at_long_wavelengths": 0.063, "birefringence_at_589_nm": 0.101, "abbe_number": null, "onset_of_direct_absorption_at_1_per_μm_eV": 2.44, "onset_above_band_gap_eV": 0.15, "onset_of_direct_absorption_at_10_per_μm_eV": 2.99, "direct_absorption_at_589_nm_per_μm": 0, "efficiency_of_an_ideal_solar_cell_0.5_μm_thick_by_direct_absorption_percent": 12.7}, "ground_state": {"method": "r²SCAN+rVV10", "program": "dft", "energy_above_hull_meV_per_atom": 94, "magnetic_order": "none"}, "notes_on_the_results": {"notes": ["Every transition is moved up by 0.54 eV, which makes the least direct gap 2.42 eV, as in HSE06. The band gap in HSE06 is 2.30 eV, and without phonons nothing is absorbed between the two.", "The transition across r²SCAN+rVV10's least direct gap, at A, is allowed: its Kane energy 2|p|²/m is 1.22 eV, as a mean over polarisations (0.00 across c and 3.7 along c). Another strong transition lies only 0.07 eV higher, and isn't counted.", "The polarisations' onsets lie close together: their spread, from where one reaches 1 per μm to where all do, is 0.06 eV.", "Up to 9 eV, the mean ε₂, smoothed by 0.1 eV, has 5 peaks, of which the lowest in energy and the most prominent are 3.5 at 3.4 eV, 3.1 at 5.1 eV, 2.3 at 6.6 eV and 2.8 at 7.7 eV.", "The mean index rises by 0.3098 from 656 to 486 nm, for an Abbe number of 3.4, which doesn't count, since the crystal absorbs at or near those wavelengths.", "Sunlight (AM1.5G) offers 9.0 mA/cm² above the band gap of 2.30 eV, of which a film 500 nm thick on a mirror, with no reflection at its front, absorbs 7.0 by direct transitions. With only the radiative loss of a perfect absorber with that gap, a film's efficiency would be 12.7%.", "Spin–orbit coupling, which is left out, narrows the least direct gap by 0.18 eV, and may move the onsets by as much."]}, "run_times": {"this_property": ["HSE06 single point with band energies (12 atoms, 18 k-points, bands at 2 k-points): 31 s on 32 vCPUs (Intel Xeon).", "r²SCAN+rVV10 single point with independent-particle optics, 2 runs (12 atoms, 36 k-points): 67 s (1 k-point for the optics, 30 empty bands) and 6.9 min (96 empty bands, k·p interpolation between the k-points) on 4 vCPUs (Intel Xeon).", "Together these used 49 vCPU-minutes."]}}